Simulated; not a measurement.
{"film": "amorphous In–Ga–Zn oxide (In:Ga:Zn = 2:3:1)", "defect": "one added H", "method": "Plane-wave PAW DFT in VASP 6.6.1, with the potentials In_d, Ga_d_GW, Zn, O and H, at 450 eV, in a periodic amorphous cell of about 72 metal atoms, made self-consistent at the one k-point (¼, ¼, ¼). Each run begins with a rough one in PBEsol, which in a charged cell gives a BRMIX warning, as it starts from neutral atoms. Every run is a single point at a structure that r²SCAN relaxed in our DFT code, in a cell that a learned potential had quenched. A defect's structure is a minimum from a search about one site. It needn't be the lowest there, nor its charge the stable one. The cell has one defect for about 100 O, and a uniform background cancels any charge. Its O are matched to the perfect film's by the least movement, which also names any vacant site, and a distance from the defect is from the nearest of that site and its H. r²SCAN and LAK are meta-GGAs, and HSE06 is a screened hybrid. A shift is a core electron's binding energy, as XPS sees it, less its element's mean in the perfect cell. An initial-state shift has no hole, and is that of the depth of r²SCAN's 1s level, for the metals too. A shift with the hole comes from the cost in total energy of taking an electron from one atom's O 1s, In 3d, Ga 2p or Zn 2p shell and out of the cell, while the valence electrons relax, without spin, and the atoms and the other core electrons are held. That cost less the 1s level's depth is set against its mean over eight O, or two atoms of that metal, drawn at random from the perfect cell, and the difference is added to the initial-state shift. A defect's cell is aligned with the perfect one on the levels of the half of the atoms that lie furthest from the defect. The atoms described are any hydroxyl's O, the nearest metal to any H on metal and, where electrons are trapped, the nearby metal or pair of metals whose spheres gain most s electrons in r²SCAN. Beside an H, those must also match the metals that hold the electrons in our DFT code. If that leaves no O or no metal, the most changed one is added, which is that within 4 Å whose 1s level the defect moves most, up or down. In, Ga and Zn count as bonded to O within 2.65, 2.35 and 2.5 Å, and to H within 2.45, 2.2 and 2.25, and H to O within 1.3.", "film's_making": "The film is modelled by 8 cubic, periodic and stoichiometric cells of 174 atoms, with no surface and no hydrogen of their own. A learned potential cooled each from a melt, at 10 K/ps from 1,900 to 700 K, at no pressure. r²SCAN relaxed the cells to zero pressure, though a cube keeps a shear stress of about 1 GPa, and aged them: it put a vacancy (neutral, and +2) or a proton at each O, or a hydride beside each metal atom, relaxed, undid that and relaxed again, and kept any form that was over 0.04 eV lower with no O–O or metal–metal bond. A wider search can still find lower ones. A sputtered or ALD film isn't made so, and its structure may differ.", "known_errors": "An initial-state shift can have the wrong sign beside a defect: in our first 450 or so defects, r²SCAN's hole added 0.4 to 1.0 eV at a hydroxyl, and took 0.3 to 1.0 eV from a metal with trapped electrons, 0.2 ± 0.1 from a hydride's metal and 0.1 ± 0.2 from an O beside a vacancy. Beside a charged defect that was alone, with no free carriers, the shifts would be roughly 0.2 eV higher for each positive charge and lower for each negative one, which can be 100% of them, and that isn't added. The few drawn atoms leave the zero of the shifts with a hole unsure by about 0.04 eV, or 8% of a shift of 0.5 eV. In five defects' cells, a cutoff of 600 eV or four k-points moved r²SCAN's shifts by at most 0.01 eV, or 2% of their mean size. Between gases, such shifts were within about 5% of those of PySCF with all electrons, though each metal had only two or three gases. No larger cell was tried, and no second code has repeated a film.", "lab_check": "Against hydroxyls' measured O 1s shifts in eight crystalline hydroxides and oxyhydroxides, r²SCAN's were 14% (0.16 eV) off on average, mostly too small, which passes our bar of 25%. LAK's and HSE06's were 12% off. In amorphous InGaZnO₄, ZnGa₂O₄ and ZnAl₂O₄, seven separations of O 1s from a metal's line, less the same in that metal's own oxide, were 92% (0.23 eV) off in r²SCAN, which misses that bar, though the sources themselves scatter by 0.1 to 0.3 eV. The shifts of metal–metal bonds in GaSe and InSe had the right sign and were 33% too small, but are too few for a test. No shift at a vacancy or a hydride was checked.", "series": "XPS shifts: added H atoms in amorphous In–Ga–Zn oxide (In:Ga:Zn = 2:3:1)", "cell": {"name": "cell 4, site 97", "atoms_with_no_defect": "In24 Ga36 Zn12 O102", "side_Å": 13.04, "film's_density_g/cm³": 5.81}, "charge": "−1", "hydrogen_is": "H on metal", "atoms_within_4_Å_of_the_defect_or_described_below,_by_their_numbers_in_this_cell,_xyz_in_Å": "H 174: 0.00 0.00 0.00; Ga 37: -0.69 -0.04 1.74; In 2: -1.24 -0.98 -1.14; O 169: -2.10 -0.83 0.82; O 74: 1.05 -0.18 2.33; O 152: 2.70 -0.94 0.05; O 120: -0.36 -0.05 -2.86; O 147: 1.41 2.37 0.93; O 160: -1.23 1.80 1.94; O 133: -2.56 1.16 -1.07; Ga 58: 1.96 -1.63 1.60; O 129: 0.05 -2.72 -1.33; Ga 45: -2.23 2.25 0.40; Ga 43: 0.79 3.06 -0.85; In 14: 3.10 1.20 0.14; O 114: 0.61 -2.92 1.56; O 80: 2.29 2.03 -1.53; In 1: 1.42 0.97 -3.05; O 97: -0.10 2.66 -2.55; O 155: -1.02 3.54 -0.22; O 105: -1.34 -0.50 3.51; Ga 30: -0.28 -3.81 0.15; Zn 66: 0.12 3.36 2.03; In 22: -1.95 1.57 -3.12", "about_this_form": ["This form came from a search for H on metal, which usually isn't the lowest at this charge: in r²SCAN a hydroxyl beside a metal–metal bond is often lower."], "atoms": [{"line": "O 1s of atom 169", "is": "the most changed O within 4 Å", "neighbours_(and_how_many_O_each_metal_has)": "Ga at 1.84 Å (4 O), Ga at 1.86 Å (4 O), In at 2.14 Å (5 O)", "from_the_defect_Å": 2.4, "in_the_perfect_film": "Ga at 1.83 Å (4 O), Ga at 1.93 Å (4 O), In at 2.11 Å (5 O)", "moved_from_there_Å": 0.24, "initial-state_shift_in_r²SCAN_eV": -0.38, "of_which_the_change_from_the_perfect_film_eV": -1.03, "shift_with_the_hole_eV": {"r²SCAN": -0.32, "LAK": -0.32, "HSE06": -0.34}}, {"line": "Ga 2p of atom 37", "is": "the nearest metal to an H on metal", "neighbours": "O at 1.85, 1.86, 1.93 and 1.94 Å; H at 1.87 Å; nearest metal Zn at 2.86 Å", "from_the_defect_Å": 1.87, "in_the_perfect_film": "O at 1.80, 1.83, 1.84 and 1.91 Å; nearest metal Zn at 2.78 Å", "moved_from_there_Å": 0.25, "initial-state_shift_in_r²SCAN_eV": 0.06, "of_which_the_change_from_the_perfect_film_eV": -0.3, "shift_with_the_hole_eV": {"r²SCAN": -0.07, "LAK": -0.08, "HSE06": -0.09}}], "other_atoms_within_4_Å": {"columns": "the atom (and its neighbours), its distance from the defect in Å, its initial-state shift in r²SCAN, and the change in that from the perfect film, in eV", "rows": ["In 2 (5 O and 1 H, was 5 O) 1.95 -0.43 -0.51", "O 74 (InGa2) 2.56 0.02 -0.26", "O 152 (InGa2) 2.86 0.32 0.01", "O 120 (In3Zn) 2.88 -0.07 -0.28", "O 147 (In2GaZn) 2.91 -0.51 -0.05", "O 160 (Ga2Zn2) 2.92 0.51 -0.14", "O 133 (In2GaZn) 3.00 -0.04 -0.21", "Ga 58 (4 O, was 5 O) 3.01 0.26 -0.03", "O 129 (In2Ga) 3.02 -0.35 -0.26", "Ga 45 (4 O) 3.19 0.26 -0.13", "Ga 43 (5 O) 3.27 -0.08 0.00", "In 14 (5 O) 3.32 -0.14 -0.03", "O 114 (InGa2) 3.37 0.49 -0.01", "O 80 (In2Ga) 3.42 -0.17 -0.03", "In 1 (5 O) 3.50 -0.41 -0.11", "O 97 (In3Ga) 3.68 -0.50 -0.11", "O 155 (Ga3, was Ga3Zn) 3.69 0.27 -0.05", "O 105 (In2GaZn) 3.79 -0.02 -0.43", "Ga 30 (4 O) 3.83 -0.12 -0.06", "Zn 66 (4 O, was 5 O) 3.92 0.16 -0.02", "In 22 (7 O, was 6 O) 4.00 0.07 -0.02"]}, "initial-state_shifts_in_r²SCAN_of_the_cell's_102_O": {"mean_change_from_the_perfect_film_of_the_13_within_4_Å_eV": -0.22, "greatest_eV": {"here": 1.0, "at_the_same_sites_in_the_perfect_film": 1.05}, "number_over_+0.8_eV": {"here": 1, "at_the_same_sites_in_the_perfect_film": 1}}, "rough_addition_to_the_shifts_beside_the_defect_if_it_were_alone,_with_no_background_or_free_carriers,_as_a_point_charge_in_the_film's_calculated_static_permittivity_eV": -0.2, "mean_seconds_for_one_hole_on_16_vCPUs,_with_the_last_two_starting_from_r²SCAN's_orbitals": {"the start in PBEsol": 236, "r²SCAN": 316, "LAK": 440, "HSE06": 2348}, "run_times": ["r²SCAN ground state, with core levels and field gradients, in VASP, 2 runs (174 to 175 atoms): 665 to 690 s each on 16 vCPUs (Intel Xeon).", "single points with a core hole in r²SCAN, then LAK, then HSE06, in VASP, 2 runs (175 atoms): 3,024 to 3,661 s each on 16 vCPUs (AMD EPYC, Intel Xeon).", "LAK ground state, with core levels and field gradients, in VASP (175 atoms): 1,059 s on 16 vCPUs (AMD EPYC).", "HSE06 ground state, with core levels and field gradients, in VASP (175 atoms): 4,582 s on 16 vCPUs (Intel Xeon)."]}